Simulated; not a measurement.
{"formula": "ScMoF6", "space_group": "Fm-3m", "property": "altermagnetism and spin splitting", "method": {"name": "r²SCAN+U (U = 2.7 eV on Mo)", "program": "dft", "known_error": "Its classing of a given order agreed with a second analysis for all 137 antiferromagnets in our tests, so it is as sure as the calculated order and structure."}, "notes": ["These values belong to the calculated collinear order, which may well not be the real one, and another order would have others.", "The remaining notes are on the crystal's structure and ground state.", "The gap in r²SCAN+U may be too narrow, but a U on Mo or W can also open a gap in a crystal that is really a metal.", "r²SCAN+U can choose the wrong magnetic order, or give one to a crystal that really has none."], "structure": {"cell": {"a": 8.139}, "sites": [["Sc", "4a", 0, 0, 0], ["Mo", "4b", 0.5, 0.5, 0.5], ["F", "24e", 0.2471, 0, 0]], "relaxed_in": "r²SCAN+U (U = 2.7 eV on Mo)", "starting_structure": "a calculated one, made by putting other elements into a structure from the Materials Project or the Crystallography Open Database and relaxing it with the learned potential PET-OMat"}, "values": {"is_altermagnet": false, "largest_spin_moment_within_a_sphere_μB": 1.75}, "ground_state": {"method": "r²SCAN+U", "program": "dft", "energy_above_hull_meV_per_atom": 6, "magnetic_order": "antiferromagnetic"}, "notes_on_the_results": {"notes": ["In the calculated order, spins are opposed in 2/3 of the Mo–Mo pairs at 5.76 Å and in none at 8.14 Å. The real crystal's pattern can be another.", "It isn't an altermagnet, since a translation takes one spin's atoms to the other's, which makes the two spins' bands the same at every k-point. None of the orders that were searched is one."]}}